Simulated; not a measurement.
{"material": "amorphous SiO₂/largely crystalline HfO₂ with an oxide layer of 75% Gd and 25% B", "family": "dipole layers between amorphous silica and largely crystalline hafnia", "design": {"dopant": "B", "codopant": "Gd", "share": 75}, "added_cations_1e14_per_cm2": {"B": 1.81, "Gd": 5.44}, "method": "Learned potentials made this structure. NEP89 quenched the two films, and PET-MAD relaxed them, and then, with every mass set to 25 u, melted the middle of the stack at 5000 K, held it at 3200 K for 4.5 ps, cooled it to 1400 K in 9 ps and then to 100 K, and relaxed it. r²SCAN in VASP at 420 eV (PAW, Γ point, dipole correction) then relaxed it for up to 12 steps, towards 0.12 eV/Å. Atoms tagged 0 stayed where the potentials put them, and those tagged 2 moved as one body. A threshold shift is the vacuum step of a blank, which is the same stack with a layer of HfO₂, less this stack's. The learned potential is poor for open 4f shells, so it melted Y in place of Gd, and only the DFT relaxation tells the two apart. There Gd is trivalent, with its 4f electrons held in the core, so their levels are left out of the gap. Our DFT code has no PAW file of Eu, Gd or Yb with 4f in the core, so VASP calculated these cells. The undoped ones are our DFT code's.", "check_against_measurements": "This method missed its check: for six elements, differences between mean shifts were 0.32 V off, where 0.25 was allowed and predicting no change gives 0.44. That supports a large change's direction, and not its size. The other quantities are unchecked. No measured shift was compared for B. Measured with Gd alone, in other stacks: about −0.35 V from a cap of unknown dose, though +0.11 V without the gate's silicon overlayer (Caraveo-Frescas et al., Applied Physics Letters, 2012).", "limits": "There is no silicon channel, gate metal or fixed charge, and the layer was put at the interface by hand. The potentials have no explicit long-range electrostatics. PET-MAD's energies favour large dipoles more than r²SCAN's do, so it probably exaggerates differences between layers. The slab's free faces can set its gap. The melt's height is fixed by an assumed volume for each oxide, which the added thickness mostly repeats.", "note": "This is one small glass. Its step scatters from glass to glass by 0.6 to 1.2 V, depending on the layer, so only the mean of many is a prediction. A state's shares are of its weight inside VASP's PAW spheres, and another division would give other shares.", "zero_of_the_shifts": "The blank only adds HfO₂ to HfO₂, which should shift nothing, yet its vacuum step lies 0.26 ± 0.05 V from that of the stack with no layer, for an unknown cause. So the zero of these shifts is unsure by about that much, and those from the blank were mostly more negative than the measured ones.", "threshold_shift_of_all_cells_V": {"mean": -0.361, "standard_error": 0.087, "cells": 128, "mean_from_the_stack_with_no_layer": -0.096}, "r2SCAN": {"vacuum_step_hafnia_less_silica_eV": -1.5, "slab_gap_eV": 4.354, "highest_filled_state_shares": {"Si": 0.0, "O": 0.87, "Hf": 0.11, "Gd": 0.01, "B": 0.0}, "lowest_empty_state_shares": {"Si": 0.0, "O": 0.15, "Hf": 0.85, "Gd": 0.0, "B": 0.0}, "threshold_shift_V": -0.194, "largest_force_left_eV_per_angstrom": 0.651, "dopants": {"B": {"effective_coordination_number": 3.45, "oxygen_bond_angstrom": 1.433, "share_of_its_oxygens_on_Si": 0.29, "share_of_its_oxygens_on_Hf": 0.57}, "Gd": {"effective_coordination_number": 5.2, "oxygen_bond_angstrom": 2.282, "share_of_its_oxygens_on_Si": 0.32, "share_of_its_oxygens_on_Hf": 0.64}}, "Si_O_Si_bridges": 44, "oxygens_on_one_Si": 8, "O_O_bonds": 0}, "structure_from_the_learned_potentials": {"cell_angstrom": [10.5, 10.5, 29.0], "elements": "Si O O O O O Si O O O O O Si Si O Si O O O Si O O O Si O Si Si Si O O Si Si O Si Si Si O O O Si Si O Si O O Si O O O O O Si O Si O O O O Si O Si O Si O O O O O O O O O O O O O O O Hf Hf O O O O O Hf Hf Hf Hf O O O O O O O Hf O Hf Hf O Hf O Hf Hf O O O O O Hf O O O O O O Hf O O O Hf O O Hf Hf O Hf O O Hf O Hf Hf O Hf O O O O O O Hf Hf O O O Gd O O O Gd O O O Gd B B Gd O O Gd Gd O", "tags": "11011111001111111000010010000111011000100000100000101010101000101110011111122212122121211121221121222221222111211212211212111112221221221112221111111111111111111111", "positions_angstrom": [[9.809, 1.405, 11.72], [1.339, 5.697, 12.899], [5.498, 1.942, 7.791], [5.628, 8.179, 11.962], [8.482, 2.212, 12.213], [3.7, 7.783, 10.061], [2.55, 6.855, 9.403], [3.911, 5.244, 12.394], [8.62, 5.064, 6.691], [3.021, 6.167, 7.997], [3.37, 1.478, 12.503], [7.048, 4.21, 11.408], [4.963, 8.655, 10.571], [6.971, 2.783, 12.243], [6.438, 6.91, 13.964], [9.408, 9.622, 13.274], [7.722, 6.745, 11.549], [2.45, 4.68, 5.788], [6.457, 4.384, 8.02], [3.416, 8.642, 6.252], [3.221, 0.674, 7.431], [8.253, 5.594, 9.336], [1.993, 8.897, 7.048], [6.089, 3.212, 6.969], [9.862, 6.373, 14.287], [8.752, 9.887, 7.313], [2.376, 6.126, 6.483], [6.188, 8.374, 7.803], [5.011, 3.895, 5.965], [3.792, 1.809, 9.907], [2.45, 5.032, 11.837], [4.402, 1.192, 11.274], [9.232, 0.253, 6.014], [8.171, 5.324, 10.956], [10.293, 5.18, 13.292], [0.744, 7.982, 7.575], [3.233, 3.182, 7.784], [9.786, 8.64, 7.486], [1.158, 7.656, 9.109], [7.53, 5.58, 7.807], [8.826, 3.444, 6.592], [0.48, 1.343, 7.631], [0.002, 1.269, 6.072], [3.533, 9.895, 5.222], [2.172, 5.703, 10.419], [3.462, 3.5, 6.184], [7.404, 2.807, 6.121], [4.726, 8.61, 7.186], [8.807, 0.345, 8.633], [3.287, 2.171, 5.278], [0.291, 8.855, 13.52], [3.953, 1.818, 8.333], [9.465, 10.343, 11.798], [2.821, 0.724, 5.825], [2.002, 3.504, 11.623], [9.991, 2.781, 5.665], [5.886, 1.787, 11.535], [9.069, 2.975, 8.134], [7.016, 7.655, 12.647], [6.768, 6.92, 7.385], [9.789, 1.638, 8.692], [0.836, 6.633, 6.645], [2.029, 2.388, 12.79], [7.237, 9.408, 7.139], [4.457, 10.128, 10.933], [10.22, 1.864, 10.216], [0.62, 1.612, 12.662], [3.229, 7.18, 5.571], [1.272, 0.677, 5.311], [9.516, 4.955, 11.863], [6.38, 3.07, 13.736], [6.09, 8.597, 9.401], [0.669, 0.123, 17.42], [0.692, 5.445, 19.175], [8.901, 7.116, 18.118], [10.006, 5.374, 23.729], [1.949, 5.38, 23.768], [7.517, 3.632, 21.96], [2.095, 1.752, 17.56], [0.801, 0.124, 23.349], [0.748, 2.001, 19.2], [10.043, 3.624, 21.772], [1.95, 8.873, 23.768], [3.066, 10.489, 18.198], [4.75, 5.386, 23.71], [10.183, 0.147, 19.466], [3.381, 8.879, 22.234], [10.17, 3.763, 19.601], [3.396, 5.258, 16.739], [3.823, 8.831, 20.095], [4.752, 1.885, 23.712], [2.941, 9.265, 15.636], [10.043, 7.126, 21.772], [4.792, 7.131, 21.752], [3.017, 3.542, 17.984], [8.804, 1.828, 20.061], [8.634, 5.382, 22.256], [0.816, 2.577, 16.16], [8.633, 1.882, 22.256], [0.801, 7.126, 23.351], [7.519, 7.134, 21.961], [6.042, 0.134, 23.344], [4.75, 8.883, 23.708], [1.916, 8.827, 17.575], [0.802, 3.625, 23.351], [2.263, 0.126, 21.95], [4.79, 3.629, 21.755], [3.589, 1.912, 20.168], [7.553, 5.491, 16.511], [3.615, 5.308, 20.183], [6.043, 3.633, 23.343], [8.765, 5.405, 20.159], [6.463, 7.197, 19.23], [7.19, 5.384, 23.773], [5.096, 5.311, 18.162], [2.265, 3.629, 21.953], [10.006, 8.882, 23.728], [7.541, 8.774, 18.454], [9.074, 3.952, 17.993], [1.952, 1.875, 23.768], [2.17, 3.117, 14.219], [6.043, 7.133, 23.34], [3.26, 7.233, 17.878], [9.136, 0.188, 14.448], [4.481, 6.977, 19.514], [7.305, 5.348, 18.397], [0.827, 8.769, 19.314], [3.382, 1.878, 22.236], [7.193, 1.885, 23.778], [7.515, 0.135, 21.962], [4.552, 3.597, 19.412], [7.19, 8.885, 23.774], [3.381, 5.381, 22.236], [4.49, 0.203, 19.579], [2.262, 7.129, 21.949], [8.633, 8.884, 22.254], [8.904, 8.923, 20.13], [3.849, 6.538, 15.189], [4.597, 4.01, 15.749], [4.79, 0.132, 21.755], [10.01, 1.876, 23.724], [10.041, 0.122, 21.769], [10.164, 7.073, 19.692], [7.245, 1.706, 18.591], [8.718, 0.097, 18.073], [6.453, 10.356, 19.292], [5.195, 1.787, 18.187], [5.478, 2.026, 15.664], [1.55, 4.867, 15.846], [6.548, 8.786, 16.818], [6.616, 3.572, 19.284], [5.268, 5.065, 13.976], [4.871, 10.42, 14.852], [7.451, 1.93, 16.638], [10.375, 3.908, 14.345], [1.473, 7.458, 14.482], [1.152, 3.605, 15.129], [3.618, 10.475, 15.428], [9.748, 5.698, 16.404], [0.771, 7.582, 16.519], [3.252, 1.198, 15.902], [5.26, 8.272, 15.301], [9.527, 1.207, 16.15], [8.001, 8.779, 13.186]]}, "structure_after_r2SCAN": {"cell_angstrom": [10.5, 10.5, 29.0], "elements": "Si O O O O O Si O O O O O Si Si O Si O O O Si O O O Si O Si Si Si O O Si Si O Si Si Si O O O Si Si O Si O O Si O O O O O Si O Si O O O O Si O Si O Si O O O O O O O O O O O O O O O Hf Hf O O O O O Hf Hf Hf Hf O O O O O O O Hf O Hf Hf O Hf O Hf Hf O O O O O Hf O O O O O O Hf O O O Hf O O Hf Hf O Hf O O Hf O Hf Hf O Hf O O O O O O Hf Hf O O O Gd O O O Gd O O O Gd B B Gd O O Gd Gd O", "tags": "11011111001111111000010010000111011000100000100000101010101000101110011111122212122121211121221121222221222111211212211212111112221221221112221111111111111111111111", "positions_angstrom": [[9.823, 1.097, 11.64], [1.216, 5.33, 12.726], [5.498, 1.942, 7.791], [5.656, 8.15, 11.926], [8.481, 1.742, 12.323], [3.702, 7.468, 10.172], [2.481, 6.723, 9.42], [3.813, 4.958, 12.17], [8.62, 5.064, 6.691], [3.021, 6.167, 7.997], [3.394, 1.318, 12.464], [7.188, 3.492, 10.895], [4.888, 8.488, 10.55], [6.99, 2.335, 12.044], [6.386, 6.871, 13.954], [9.626, 9.043, 12.791], [6.956, 5.911, 11.654], [2.45, 4.68, 5.788], [6.457, 4.384, 8.02], [3.416, 8.642, 6.252], [3.221, 0.674, 7.431], [8.197, 5.595, 9.343], [1.993, 8.897, 7.048], [6.089, 3.212, 6.969], [9.763, 6.134, 14.111], [8.752, 9.887, 7.313], [2.376, 6.126, 6.483], [6.188, 8.374, 7.803], [5.011, 3.895, 5.965], [3.859, 1.722, 9.907], [2.335, 4.732, 11.648], [4.365, 0.93, 11.215], [9.232, 0.253, 6.014], [7.969, 4.924, 10.817], [10.156, 4.928, 13.122], [0.744, 7.982, 7.575], [3.233, 3.182, 7.784], [9.786, 8.64, 7.486], [1.164, 7.636, 9.111], [7.53, 5.58, 7.807], [8.826, 3.444, 6.592], [0.48, 1.343, 7.631], [0.002, 1.269, 6.072], [3.533, 9.895, 5.222], [1.997, 5.474, 10.274], [3.462, 3.5, 6.184], [7.404, 2.807, 6.121], [4.726, 8.61, 7.186], [8.807, 0.345, 8.633], [3.287, 2.171, 5.278], [0.557, 8.338, 12.822], [3.953, 1.818, 8.333], [9.571, 10.029, 11.475], [2.821, 0.724, 5.825], [1.916, 3.189, 11.438], [9.991, 2.781, 5.665], [5.932, 1.229, 11.474], [9.069, 2.975, 8.134], [6.937, 7.319, 12.501], [6.768, 6.92, 7.385], [9.789, 1.638, 8.692], [0.836, 6.633, 6.645], [1.985, 2.138, 12.665], [7.237, 9.408, 7.139], [4.163, 9.888, 10.828], [10.175, 1.835, 10.232], [0.629, 1.258, 12.602], [3.229, 7.18, 5.571], [1.272, 0.677, 5.311], [9.317, 4.767, 11.743], [6.315, 2.867, 13.425], [6.033, 8.542, 9.398], [0.523, -0.158, 17.15], [0.337, 5.125, 18.654], [8.655, 6.858, 17.782], [9.801, 5.073, 23.349], [1.744, 5.078, 23.388], [7.312, 3.33, 21.58], [1.924, 1.474, 17.307], [0.596, -0.177, 22.968], [0.558, 1.718, 18.916], [9.838, 3.322, 21.391], [1.745, 8.572, 23.388], [2.948, 10.211, 17.843], [4.545, 5.084, 23.33], [9.995, -0.136, 19.132], [3.176, 8.577, 21.853], [9.9, 3.42, 19.245], [3.281, 4.96, 16.417], [3.632, 8.558, 19.729], [4.547, 1.584, 23.331], [2.664, 9.023, 15.334], [9.838, 6.824, 21.392], [4.586, 6.829, 21.371], [2.875, 3.253, 17.626], [8.61, 1.526, 19.719], [8.429, 5.08, 21.876], [0.618, 2.332, 15.954], [8.428, 1.58, 21.875], [0.596, 6.825, 22.97], [7.314, 6.832, 21.58], [5.836, -0.168, 22.963], [4.545, 8.582, 23.327], [1.74, 8.565, 17.307], [0.597, 3.324, 22.97], [2.058, -0.176, 21.57], [4.585, 3.328, 21.375], [3.408, 1.61, 19.78], [7.371, 5.156, 16.216], [3.4, 5.023, 19.809], [5.838, 3.331, 22.963], [8.54, 5.118, 19.791], [6.238, 6.973, 18.845], [6.985, 5.082, 23.393], [4.918, 5.038, 17.848], [2.06, 3.328, 21.573], [9.801, 8.58, 23.347], [7.35, 8.547, 18.13], [8.712, 3.45, 17.718], [1.747, 1.574, 23.388], [2.036, 2.923, 14.059], [5.838, 6.832, 22.96], [3.153, 6.997, 17.492], [9.33, -0.62, 14.147], [4.287, 6.707, 19.172], [7.065, 5.076, 18.076], [0.628, 8.462, 19.013], [3.177, 1.577, 21.856], [6.988, 1.584, 23.398], [7.31, -0.166, 21.581], [4.369, 3.31, 19.08], [6.985, 8.583, 23.394], [3.176, 5.079, 21.855], [4.365, -0.078, 19.217], [2.057, 6.827, 21.568], [8.428, 8.583, 21.874], [8.707, 8.626, 19.774], [3.669, 6.246, 14.867], [4.498, 3.78, 15.415], [4.584, -0.17, 21.374], [9.805, 1.574, 23.344], [9.836, -0.18, 21.389], [9.931, 6.79, 19.318], [7.122, 1.498, 18.161], [8.567, -0.179, 17.717], [6.322, 10.144, 18.965], [5.066, 1.528, 17.812], [5.279, 1.743, 15.306], [1.391, 4.634, 15.628], [6.355, 8.718, 16.524], [6.398, 3.297, 18.967], [5.292, 4.901, 13.698], [4.575, 10.175, 14.503], [7.292, 1.538, 16.19], [10.2, 3.641, 14.156], [1.451, 7.097, 14.275], [0.988, 3.359, 14.943], [3.329, 10.238, 15.1], [9.634, 5.398, 16.204], [0.59, 7.336, 16.299], [2.969, 0.948, 15.591], [4.973, 8.082, 15.115], [9.391, 0.774, 15.698], [8.334, 8.073, 12.5]]}, "run_times": ["melt and quench of 2 cells with the learned potential PET-MAD, 64 runs (164 atoms): 2,567 to 9,556 s each on 4 vCPUs (AMD EPYC, Intel Xeon).", "r²SCAN relaxation in VASP, 128 runs (164 atoms): 756 to 5,720 s each on 16 vCPUs (AMD EPYC, Intel Xeon).", "HSE06 single point in VASP, 4 runs (164 atoms): 1,456 to 2,248 s each on 16 vCPUs (AMD EPYC, Intel Xeon)."]}